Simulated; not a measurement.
{"formula": "GaAs", "space_group": "F-43m", "property": "a dopant's or impurity's charge states, levels and formation energy", "of": {"defect": "Rh on Ga's site"}, "series": ["Guests on Ga's site in GaAs (F-43m)", "Rh on Ga's site in different crystals"], "results": {"r²SCAN": {"method": {"name": "r²SCAN supercell at one k-point, searched from several starting structures in PBEsol, with more supplied afterwards, corrected for its size, and set against HSE06's band edges, with the energies of the states that are stable or nearly so from a larger supercell of 128 atoms at four k-points", "program": "VASP 6.6.1 for the supercells and the alignment of the band edges, and our DFT code for the host's permittivities, gap in HSE06 and competing phases, with our own scripts for the search, the relaxations and the size correction", "known_error": "As it's run here, against 33 measured levels of 4d and 5d metals on a site (21 in Si or Ge), this method was 0.18 eV off on average, or 14% of the gap (35% at worst), and mostly too high, where guessing mid-gap is 26% off. Any that it didn't find in the gap (5) count as at its edge. That passed our mark. The tests of the method as it's run here weren't blind: the calculation, and our rules for which values count, were refined after results on those cases had been seen, though nothing was fitted to them. Formation energies were checked only for 8 interstitial 3d metals in Si, and were 0.43 eV (16%) from measured ones on average, and mostly too low.", "formation_energies": "They are VASP's, all raised by 0.02 eV, which is our DFT code's difference from it on single points at a charge of 0, each with its own elements. That is because VASP's PAW files here are lighter."}, "values": {"host_band_gap_in_HSE06_eV": 1.36, "stable_charges": [1, 0, -1], "transition_levels": [{"charges": "+1/0", "above_valence_band_eV": 0.46, "below_conduction_band_eV": 0.89}, {"charges": "0/-1", "above_valence_band_eV": 0.73, "below_conduction_band_eV": 0.62}], "formation_energy_with_fermi_level_at_valence_band_top_eV": {"+2": 1.86, "+1": 1.86, "0": 2.32, "-1": 3.06, "-2": 4.54, "-3": 6.56}, "formation_energy_with_fermi_level_in_mid_gap_eV": 2.32, "growth_for_these_energies": {"favours_the_defect": "most", "chemical_potentials_from_elements_at_0_K_eV": {"Rh": -0.93, "Ga": -0.52}, "in_equilibrium_with": ["solid RhAs₂ from the Materials Project", "solid RhGa from the Materials Project"]}, "unpaired_electrons": {"+1": 1, "0": 0, "-1": 3}, "capture_of_a_carrier": {"check_of_the_relaxation_energy": {"method": "r²SCAN in VASP, on its own structures, corrected for each cell's size", "in_the_first_supercell_at_one_k_point_eV": 0.27, "in_128_atoms_with_four_k_points_eV": 0.06, "note": "If the defect's level is nearly degenerate, those four can hide a real Jahn–Teller distortion, and that cell's value may itself be too low."}, "doubt": "In r²SCAN a larger supercell with four k-points makes the relaxation energy 78% lower. If the defect's level is nearly degenerate, those four can hide a real Jahn–Teller distortion, and that cell's value may itself be too low. Neither cell's value is known to be right. This capture's own is the first cell's, so it and the distance, Huang–Rhys factor, barrier and emission that go with it can't be trusted. The zero-phonon line doesn't depend on it.", "charge_before": 1, "captures": "electron", "zero_phonon_line_eV": 0.89, "relaxation_energy_eV": 0.27, "mean_phonon_energy_meV": 19, "huang_rhys_factor": null, "classical_barrier_to_nonradiative_capture_eV": null, "emission_peak_if_radiative_eV": null, "emission_width_at_300_K_eV": null}}, "bader_charges": {"method": "Bader's partition of r²SCAN's density in our DFT code, on VASP's structures and spins, in units of e. They are usually much smaller than formal charges.", "by_the_cell's_charge": {"+1": {"guest": -0.05, "atom_that_it_replaces": 0.77, "nearest_neighbours": [{"element": "As", "count": 4, "mean_charge": -0.49, "in_the_perfect_crystal": -0.77}]}, "0": {"guest": -0.1, "atom_that_it_replaces": 0.77, "nearest_neighbours": [{"element": "As", "count": 4, "mean_charge": -0.51, "in_the_perfect_crystal": -0.77}]}, "−1": {"guest": -0.03, "atom_that_it_replaces": 0.77, "nearest_neighbours": [{"element": "As", "count": 4, "mean_charge": -0.6, "in_the_perfect_crystal": -0.77}]}}}, "second_code": {"method": "Our DFT code repeated the stable states in r²SCAN as single points on VASP's structures and spins, with its own PAW files and its own energies of the elements. It then searched each for a lower electronic state, with the spin free and the atoms held. The structures, the band edges, any change in a larger supercell and any hydrogen-like estimate are taken from the first calculation, so those aren't checked.", "levels_above_valence_band": {"(+1/0)": {"VASP_eV": 0.46, "dft_eV": 0.47, "difference_as_percent_of_the_gap": 0.5}, "(0/−1)": {"VASP_eV": 0.73, "dft_eV": 0.71, "difference_as_percent_of_the_gap": -1.3}}, "formation_energy_from_the_elements_in_mid_gap": {"VASP_eV": 1.9, "dft_eV": 1.91, "difference_as_percent": 0.9}, "search_by_charge": {"+1": "It found no state more than 0.05 eV lower.", "0": "It found no state more than 0.05 eV lower.", "−1": "It found no state more than 0.05 eV lower."}}, "g0w0": {"method": "Our DFT code ran G₀W₀ from r²SCAN, without spin–orbit coupling, on the host's own cell, with a k-mesh of 4×4×4, and on the defect's closed shells, with the supercell's 54 sites and one k-point. A closed shell's quasiparticle gives the level with the atoms held, and our own code corrects that for the cell's size, taking its charge as a point. VASP's energy of the relaxation that follows is added where an electron leaves, and subtracted where one arrives. A level that takes several electrons at once is the mean of its steps. These levels weren't converged in the cell's size or checked against measurements, and a d or f level can depend strongly on the functional from which G₀W₀ starts.", "host's_gap_eV": 1.41, "levels": {"(+1/0)": {"r²SCAN's_level_as_percent_of_HSE06's_gap": 34, "G₀W₀'s_level_above_its_valence_band_eV": 0.57, "as_percent_of_its_gap": 40, "steps": [{"from_charge": 0, "to_charge": 1, "G₀W₀'s_level_with_the_atoms_held_eV": 0.09, "r²SCAN's_relaxation_energy_eV": 0.24, "change_in_a_larger_supercell_eV": 0.24}]}}}}, "HSE06": {"method": {"name": "HSE06 supercell at one k-point, with the atoms relaxed from where r²SCAN left them after a search in PBEsol, and also from where the other hybrid did, and from the structures that were supplied afterwards, and corrected for its size, with r²SCAN's changes of energy in a larger supercell of 128 atoms at four k-points", "program": "Our DFT code, after the semilocal runs in VASP 6.6.1, with our own scripts for the search, the relaxations and the size correction", "known_error": "As it's run here, against 33 measured levels of 4d and 5d metals on a site (21 in Si or Ge), this method was 0.12 eV off on average, or 10% of the gap (32% at worst), and mostly too high, where guessing mid-gap is 26% off. Any that it didn't find in the gap (6) count as at its edge. That passed our mark. The tests of the method as it's run here weren't blind: the calculation, and our rules for which values count, were refined after results on those cases had been seen, though nothing was fitted to them."}, "values": {"host_band_gap_eV": 1.36, "stable_charges": [1, 0, -1], "transition_levels": [{"charges": "+1/0", "above_valence_band_eV": 0.37, "below_conduction_band_eV": 0.99}, {"charges": "0/-1", "above_valence_band_eV": 0.64, "below_conduction_band_eV": 0.72}], "capture_of_a_carrier": {"check_of_the_relaxation_energy": {"method": "r²SCAN in VASP, on its own structures, corrected for each cell's size", "in_the_first_supercell_at_one_k_point_eV": 0.27, "in_128_atoms_with_four_k_points_eV": 0.06, "note": "If the defect's level is nearly degenerate, those four can hide a real Jahn–Teller distortion, and that cell's value may itself be too low."}, "doubt": "In r²SCAN a larger supercell with four k-points makes the relaxation energy 78% lower. If the defect's level is nearly degenerate, those four can hide a real Jahn–Teller distortion, and that cell's value may itself be too low. Neither cell's value is known to be right. This capture's own is the first cell's, so it and the distance, Huang–Rhys factor, barrier and emission that go with it can't be trusted. The zero-phonon line doesn't depend on it.", "charge_before": 1, "captures": "electron", "zero_phonon_line_eV": 0.99, "relaxation_energy_eV": 0.31, "mean_phonon_energy_meV": 18, "huang_rhys_factor": null, "classical_barrier_to_nonradiative_capture_eV": null, "emission_peak_if_radiative_eV": null, "emission_width_at_300_K_eV": null}}}, "DD-RSH-CAM": {"method": {"name": "DD-RSH-CAM supercell at one k-point, with the atoms relaxed from where r²SCAN left them after a search in PBEsol, and from the structures that were supplied afterwards, and corrected for its size, with r²SCAN's changes of energy in a larger supercell of 128 atoms at four k-points", "program": "Our DFT code, after the semilocal runs in VASP 6.6.1, with our own scripts for the search, the relaxations and the size correction", "known_error": "As it's run here, against 31 measured levels of 4d and 5d metals on a site (21 in Si or Ge), this method was 0.17 eV off on average, or 13% of the gap (32% at worst), and mostly too high, where guessing mid-gap is 25% off. Any that it didn't find in the gap (6) count as at its edge. That passed our mark. It gave no value for 2 more. The tests of the method as it's run here weren't blind: the calculation, and our rules for which values count, were refined after results on those cases had been seen, though nothing was fitted to them."}, "values": {"host_band_gap_eV": 1.57, "stable_charges": [1, 0, -1], "transition_levels": [{"charges": "+1/0", "above_valence_band_eV": 0.4, "below_conduction_band_eV": 1.18}, {"charges": "0/-1", "above_valence_band_eV": 0.52, "below_conduction_band_eV": 1.05}], "capture_of_a_carrier": {"check_of_the_relaxation_energy": {"method": "r²SCAN in VASP, on its own structures, corrected for each cell's size", "in_the_first_supercell_at_one_k_point_eV": 0.27, "in_128_atoms_with_four_k_points_eV": 0.06, "note": "If the defect's level is nearly degenerate, those four can hide a real Jahn–Teller distortion, and that cell's value may itself be too low."}, "doubt": "In r²SCAN a larger supercell with four k-points makes the relaxation energy 78% lower. If the defect's level is nearly degenerate, those four can hide a real Jahn–Teller distortion, and that cell's value may itself be too low. Neither cell's value is known to be right. This capture's own is the first cell's, so it and the distance, Huang–Rhys factor, barrier and emission that go with it can't be trusted. The zero-phonon line doesn't depend on it.", "charge_before": 1, "captures": "electron", "zero_phonon_line_eV": 1.18, "relaxation_energy_eV": 0.34, "mean_phonon_energy_meV": 17, "huang_rhys_factor": null, "classical_barrier_to_nonradiative_capture_eV": null, "emission_peak_if_radiative_eV": null, "emission_width_at_300_K_eV": null}}}}, "agreement": "The functionals r²SCAN, HSE06 and DD-RSH-CAM agree that this defect can turn positive (a donor level) or negative (an acceptor level), and that it is stable at a charge of +1, 0 and −1. A level counts here however deep it is, and needn't dope the crystal. Of the levels that can be compared, (0/−1) differs most: r²SCAN, HSE06 and DD-RSH-CAM put it 54%, 47% and 33% of the way up their gaps, and differ by 21% of the gap. These results aren't independent: they share the structures that were supplied, the hybrids otherwise start from r²SCAN's structures and spins, or from each other's, and try no other charge, and r²SCAN takes HSE06's band edges.", "formation_energy_from_the_elements_in_mid_gap": {"about": "The guest comes from its element at 0 K, and any atom that it replaces returns to its own, so no compound limits their chemical potentials. The Fermi level is in the middle of HSE06's gap, and each method has its own lowest charge there. The elements have r²SCAN's structures and magnetic orders in each method, but for weak moments and moves worth under 0.05 eV, and any change that r²SCAN found in a larger supercell is added in each. Unless it's noted otherwise, the r²SCAN and rev-vdW-DF2 values are VASP's, shifted by our DFT code's difference from it on single points in r²SCAN. The HSE06 value comes from the same code and supercells as its levels, with no dispersion forces. The rev-vdW-DF2 value comes from single points in VASP on r²SCAN's structures and spins, at each charge within 0.5 eV of the lowest in r²SCAN. HSE06's and rev-vdW-DF2's formation energies haven't been checked against measurements. The charge in mid-gap is 0 in r²SCAN, −1 in HSE06, 0 in rev-vdW-DF2. HSE06's value rests on elemental Rh, and a hybrid is poorly suited to a metal with partly filled d bands.", "r²SCAN": {"program": "VASP, shifted towards our DFT code", "charge": 0, "energy_eV": 1.91}, "HSE06": {"program": "our DFT code", "charge": -1, "energy_eV": 1.67, "by_charge_with_fermi_level_at_valence_band_top_eV": {"+1": 1.34, "0": 1.71, "−1": 2.35}}, "rev-vdW-DF2": {"program": "VASP, shifted towards our DFT code", "charge": 0, "energy_eV": 1.71}, "agreement": {"on_the_sign": "they agree", "spread_eV": 0.24, "spread_as_percent_of_the_mean_size": 14}}, "explaining_quantities": {"about": "These are for the first supercell, and the charges that came out stable, except those whose energy is only an estimate. Each functional relaxes from the last one's structure, and stops once it's predicted to gain under 8 meV more (16 in r²SCAN, after its first step), so distances may be a few hundredths of an Å off its own minimum, or still the last one's. One k-point can split bonds that should be equal, by as much as 6% for a soft centre in a narrow gap, and so a splitting of that size doesn't show a real distortion. A guest's move off its site may be false too. Orbitals are Kohn–Sham ones at the supercell's one k-point, which misses the band edges, and count from that functional's own valence-band top with no correction for the cell's charge, so they aren't transition levels. The nearest atoms needn't all be bonded.", "host_band_edges_on_r²SCAN's_structure_with_the_mean_potentials_aligned": {"r²SCAN": {"valence_band_top_eV": 0.0, "conduction_band_bottom_eV": 0.93}, "HSE06": {"valence_band_top_eV": -0.17, "conduction_band_bottom_eV": 1.19}}, "host_static_permittivity_in_r²SCAN_principal_values": [13.6, 13.6, 13.6], "r²SCAN": {"moments_and_shares": "within VASP's atomic spheres", "nearest_atoms_of_the_replaced_atom_Å": {"As": [2.45, 2.45, 2.45, 2.45]}, "by_charge": {"+1": {"nearest_atoms_Å": {"As": [2.39, 2.4, 2.4, 2.41]}, "guest_off_its_site_Å": 0.01, "largest_move_of_a_host_atom_Å": 0.1, "the_cell's_moment_μB": 1, "moment_on_the_guest_μB": 0.44, "highest_filled_orbital": {"eV": -0.18, "percent_on_the_guest": 39}, "lowest_empty_orbital": {"eV": 0.37, "percent_on_the_guest": 50}}, "0": {"nearest_atoms_Å": {"As": [2.37, 2.38, 2.4, 2.4]}, "guest_off_its_site_Å": 0.21, "largest_move_of_a_host_atom_Å": 0.23, "the_cell's_moment_μB": 0, "highest_filled_orbital": {"eV": -0.01, "percent_on_the_guest": 46}, "lowest_empty_orbital": {"eV": 0.84, "percent_on_the_guest": 45}}, "-1": {"nearest_atoms_Å": {"As": [2.41, 2.41, 2.41, 2.41]}, "guest_off_its_site_Å": 0.03, "largest_move_of_a_host_atom_Å": 0.07, "the_cell's_moment_μB": 3, "moment_on_the_guest_μB": 1.35, "highest_filled_orbital": {"eV": 0.64, "percent_on_the_guest": 36}, "lowest_empty_orbital": {"eV": 0.91, "percent_on_the_guest": 57}}}}, "HSE06": {"moments_and_shares": "Hirshfeld's and Voronoi's, in our DFT code", "nearest_atoms_of_the_replaced_atom_Å": {"As": [2.45, 2.45, 2.45, 2.45]}, "by_charge": {"+1": {"nearest_atoms_Å": {"As": [2.39, 2.4, 2.4, 2.4]}, "guest_off_its_site_Å": 0.01, "largest_move_of_a_host_atom_Å": 0.11, "the_cell's_moment_μB": 1, "moment_on_the_guest_μB": 0.48, "highest_filled_orbital": {"eV": -0.32, "percent_on_the_guest": 22}, "lowest_empty_orbital": {"eV": 0.79, "percent_on_the_guest": 36}}, "0": {"nearest_atoms_Å": {"As": [2.35, 2.37, 2.39, 2.39]}, "guest_off_its_site_Å": 0.26, "largest_move_of_a_host_atom_Å": 0.25, "the_cell's_moment_μB": 0, "highest_filled_orbital": {"eV": -0.29, "percent_on_the_guest": 24}, "lowest_empty_orbital": {"eV": 1.23, "percent_on_the_guest": 32}}, "-1": {"nearest_atoms_Å": {"As": [2.42, 2.42, 2.42, 2.42]}, "guest_off_its_site_Å": 0.04, "largest_move_of_a_host_atom_Å": 0.06, "the_cell's_moment_μB": 3, "moment_on_the_guest_μB": 1.53, "highest_filled_orbital": {"eV": 0.47, "percent_on_the_guest": 21}, "lowest_empty_orbital": {"eV": 1.48, "percent_on_the_guest": 42}}}}, "DD-RSH-CAM": {"moments_and_shares": "Hirshfeld's and Voronoi's, in our DFT code", "nearest_atoms_of_the_replaced_atom_Å": {"As": [2.45, 2.45, 2.45, 2.45]}, "by_charge": {"+1": {"nearest_atoms_Å": {"As": [2.38, 2.38, 2.38, 2.39]}, "guest_off_its_site_Å": 0.01, "largest_move_of_a_host_atom_Å": 0.12, "the_cell's_moment_μB": 1, "moment_on_the_guest_μB": 0.59, "highest_filled_orbital": {"eV": -0.34, "percent_on_the_guest": 17}, "lowest_empty_orbital": {"eV": 0.82, "percent_on_the_guest": 27}}, "0": {"nearest_atoms_Å": {"As": [2.35, 2.37, 2.39, 2.39]}, "guest_off_its_site_Å": 0.26, "largest_move_of_a_host_atom_Å": 0.25, "the_cell's_moment_μB": 0, "highest_filled_orbital": {"eV": -0.28, "percent_on_the_guest": 21}, "lowest_empty_orbital": {"eV": 1.35, "percent_on_the_guest": 31}}, "-1": {"nearest_atoms_Å": {"As": [2.42, 2.42, 2.43, 2.43]}, "guest_off_its_site_Å": 0.06, "largest_move_of_a_host_atom_Å": 0.07, "the_cell's_moment_μB": 3, "moment_on_the_guest_μB": 1.67, "highest_filled_orbital": {"eV": 0.4, "percent_on_the_guest": 17}, "lowest_empty_orbital": {"eV": 1.67, "percent_on_the_guest": 40}}}}}, "structure": {"host": {"relaxed_in": "r²SCAN", "relaxed_by": "our DFT code", "cell": {"a": 5.668}, "sites": [["Ga", "4a", 0, 0, 0], ["As", "4c", 0.25, 0.25, 0.25]], "starting_structure": "a measured one from the Crystallography Open Database"}, "defect_in_r²SCAN": {"supercell_vectors_Å": [[-8.502, 0.0, 8.502], [0.0, 8.502, 8.502], [-8.502, 8.502, 0.0]], "the_16_nearest_atoms_from_the_guest_by_charge_Å": {"+1": [["As", 1.42, 1.31, 1.42], ["As", -1.39, -1.38, 1.4], ["As", 1.39, -1.38, -1.39], ["As", -1.42, 1.32, -1.42], ["Ga", 2.83, 2.81, -0.03], ["Ga", -0.02, 2.81, 2.83], ["Ga", -2.84, 2.81, 0.01], ["Ga", 0.0, 2.81, -2.84], ["Ga", -2.85, -2.81, -0.04], ["Ga", 2.84, -2.82, 0.03], ["Ga", -0.03, -2.81, -2.85], ["Ga", 0.02, -2.82, 2.85], ["Ga", -2.85, 0.05, 2.84], ["Ga", 2.84, 0.05, -2.85], ["Ga", 2.87, -0.02, 2.87], ["Ga", -2.87, -0.01, -2.87]], "0": [["As", 1.5, 1.03, 1.51], ["As", -1.5, 1.05, -1.52], ["As", 1.32, -1.5, -1.33], ["As", -1.33, -1.5, 1.32], ["Ga", 2.83, 2.56, 0.03], ["Ga", 0.03, 2.57, 2.84], ["Ga", -2.85, 2.57, -0.05], ["Ga", -0.06, 2.58, -2.86], ["Ga", -2.83, -0.15, 2.81], ["Ga", 2.81, -0.15, -2.83], ["Ga", 2.8, -2.98, 0.0], ["Ga", 0.0, -2.98, 2.81], ["Ga", -2.82, -2.98, -0.02], ["Ga", -0.02, -2.98, -2.82], ["Ga", -2.92, -0.25, -2.93], ["Ga", 2.93, -0.26, 2.93]], "-1": [["As", -1.38, 1.42, -1.38], ["As", 1.38, 1.42, 1.38], ["As", 1.41, -1.36, -1.41], ["As", -1.41, -1.37, 1.4], ["Ga", 2.82, -2.79, -0.03], ["Ga", -0.03, -2.79, 2.82], ["Ga", -2.82, -2.79, 0.02], ["Ga", 0.02, -2.79, -2.83], ["Ga", 2.81, 0.07, 2.81], ["Ga", -2.81, 0.07, -2.82], ["Ga", -2.83, 0.02, 2.82], ["Ga", 2.82, 0.02, -2.83], ["Ga", 0.02, 2.85, 2.81], ["Ga", -2.81, 2.85, -0.03], ["Ga", -0.03, 2.84, -2.82], ["Ga", 2.82, 2.85, 0.02]]}}}, "notes": {"on all the methods": ["Charges from +2 to −4 were calculated, in a supercell of 54 atoms whose images lie 12.0 Å apart. There, at one mean-value k-point, away from Γ, VASP relaxed 46 defect structures with PBEsol, and then, with r²SCAN, the best at each charge that the defect held. A relaxation stops, often at its first step in the second functional, once it is predicted to gain under 4 meV more in the first or 8 meV in the second (16 after its first step), and that gain is counted. One that runs out of steps may have up to 50 meV left. The size correction (after Kumagai and Oba) uses a static permittivity of 13.6. Of the structures in PBEsol, 20 began from random distortions, at charges of +2, +1, 0, −1 and −2. Where PBEsol left other forms near the best there, the lowest few were relaxed in r²SCAN too. That stage found no clearly lower state that is counted. After all that, one more structure was supplied, since other runs of ours suggested a lower state or a further stable charge. At −1 there was one from a separate search of ours for the same defect, in r²SCAN and HSE06, whose moves of the atoms were copied from a wider supercell. That one was relaxed in r²SCAN in the first supercell and, if it was sound there, in the larger one, which decides. That lowered r²SCAN's own state by 0.14 eV at −1. No such find was supplied at other charges, whose changes in the larger supercell stay as they were.", "An electron that might trap itself beside it wasn't sought.", "Only the nearest neighbours are listed, so longer bonds may be left out.", "Every value leaves out spin–orbit coupling, which in r²SCAN narrows the host's gap by 0.11 eV (11%).", "The host was relaxed with its symmetry kept. On a coarser k-mesh that both codes took, VASP's gap with the supercell's PAW files differs from our DFT code's in HSE06 by −0.016 eV (−1.2%), and in DD-RSH-CAM by −0.075 eV (−4.7%). The conduction-band bottom is set by our DFT code's gap, so depths below it from VASP's cells would change by as much against VASP's own.", "DD-RSH-CAM's share of exact exchange comes from the electronic permittivity in r²SCAN, and wasn't made self-consistent. Fitted to the screening in the random-phase approximation on r²SCAN's bands, its inverse range is 1.20 Å⁻¹.", "The search can still miss a lower structure. In 91 settled defects of a random sample, twelve further random starting structures at each charge that they held lowered the least energy at some Fermi level by over 0.1 eV in 11, in r²SCAN's first supercell. The median of those falls was 0.4 eV (17% of the gap), and the largest 1.9 eV. Counting unstable charges too, 27 of 424 states fell by over 0.1 eV. This record's values include no such further random structures.", "To scale any error here, 0.1 eV is 7.4% of this crystal's gap in HSE06. The tests and other runs of ours that the methods' notes cite mostly used earlier builds of the programs."], "on r²SCAN": ["Aligned by the mean electrostatic potential, HSE06's valence-band top lies 0.17 eV below r²SCAN's, and its conduction-band bottom 0.25 eV above r²SCAN's, whose gap is 0.93 eV with the supercell's settings. Unless it is said below, a deep level stays put while those edges move, so its depth changes by that edge's shift.", "With r²SCAN, VASP also relaxed the states that are stable or nearly so in a larger supercell, of 128 atoms whose images lie 16.0 Å apart, and corrected them likewise. That changed their energies by −0.03 eV at +2, +0.17 eV at +1, +0.29 eV at +1 with the hole trapped, +0.40 eV at 0, 0.00 eV at −1 and +0.20 eV at −2. In that cell they and the perfect crystal were last relaxed with four k-points in place of one, which by itself changed their energies by up to 0.21 eV, except that a state with a trapped or a widely spread carrier kept one, and takes that change from a state without it. The results include those changes, while the structures and the relaxation that follows a capture are the first cell's. Any other charge takes the change of the nearest one that was repeated without a trapped carrier. Counting from the valence-band top, the first cell alone gave (+1/0) at 0.23 eV; (0/−1) at 1.14 eV; (−1/−2) at 1.27 eV. A still larger cell might move (+1/0), (0/−1) and the formation energy by up to as much again, either way.", "At a charge of 0, it has 4 As at 2.37 to 2.40 Å, where Ga had 4 As at 2.45 Å. At a charge of −1, with three unpaired electrons and 62% of the atoms' spin on one Rh, it has 4 As at 2.41 Å, where Ga had 4 As at 2.45 Å. At a charge of +1, with one unpaired electron and 61% of the atoms' spin on one Rh, it has 4 As at 2.40 Å, where Ga had 4 As at 2.45 Å.", "At a charge of +1 the defect can capture an electron from the conduction-band bottom, which frees 0.89 eV. The atoms then move, by 4.0 amu^½ Å in mass-weighted distance, and give 0.27 eV to phonons. By the forces that set off that motion, the phonons' mean energy is 19 meV. Any error in HSE06's gap passes into these energies. This isn't the light of a transition within Rh's own d or f shells, which wasn't calculated. In our tests of an earlier version of this method in GaN, emission peaks were 0.15 to 0.9 eV too low, or 4 to 26% of its gap. In r²SCAN a larger supercell with four k-points makes the relaxation energy 78% lower. If the defect's level is nearly degenerate, those four can hide a real Jahn–Teller distortion, and that cell's value may itself be too low. Neither cell's value is known to be right. This capture's own is the first cell's, so it and the distance, Huang–Rhys factor, barrier and emission that go with it can't be trusted. The zero-phonon line doesn't depend on it.", "Where Rh has a partly filled d or f shell, its levels are less sure, since r²SCAN misplaces such a shell.", "With the Fermi level at the valence-band top, the formation energy is 9.13 eV at a charge of −4. By these runs that charge is never stable, and in a larger cell the defect may not keep it.", "The chemical potentials rest on energies at 0 K in r²SCAN, by our DFT code, of the elements, the host and any competing phases, each relaxed within its symmetry and searched for lower magnetic states in small cells. Those phases were picked from lists of known and predicted crystals by earlier calculations and learned potentials' estimates, so one may have been missed. Unmeasured cells that seem to be only the host with a little of the guest weren't counted."], "on HSE06": ["Our DFT code then relaxed the perfect cell and 13 of the defect's structures in HSE06, on the same lattice. The perfect cell's atoms hardly moved. The valence-band top is the perfect cell's highest level, moved by HSE06's step from its k-point to the true top, and the gap of 1.4 eV is HSE06's by our DFT code.", "At each structure's end our DFT code searched for a lower electronic state, with the net spin free. The atoms were held in that search, so it can miss a state that is lower only once they have moved. For the states that count it found none more than 0.03 eV lower.", "At a charge of −1 the defect was also relaxed from the structure and spin that it has in DD-RSH-CAM, which gave no clearly lower state that it holds tightly. Last, this hybrid relaxed the defect straight from each supplied structure. At −1 that gave the state that counts, whose gain on relaxing is from there.", "With r²SCAN, VASP also relaxed the states that are stable or nearly so in a larger supercell, of 128 atoms whose images lie 16.0 Å apart, and corrected them likewise. That changed their energies by −0.03 eV at +2, +0.17 eV at +1, +0.40 eV at 0, 0.00 eV at −1 and +0.20 eV at −2. In that cell they and the perfect crystal were last relaxed with four k-points in place of one, which by itself changed their energies by up to 0.21 eV, except that a state with a trapped or a widely spread carrier kept one, and takes that change from a state without it. HSE06 wasn't run in that cell, and its energies at those charges are given the same changes. A still larger cell might move a level by up to as much again, either way. Any other charge takes the change of the nearest one that was repeated without a trapped carrier. Where its own hole is spread and not trapped, that state takes the change of the one without it.", "As the Fermi level rises through the gap, the defect's charge goes from +1 to 0, then −1. (+1/0) lies 0.37 eV above the valence-band top and 0.99 eV below the conduction-band bottom. (0/−1) lies 0.64 eV above the valence-band top and 0.72 eV below the conduction-band bottom.", "Counting from the valence-band top, the study from r²SCAN's energies, in the same gap, has (+1/0) at 0.46 eV; (0/−1) at 0.73 eV.", "At a charge of 0, it has 4 As at 2.35 to 2.39 Å, where Ga had 4 As at 2.45 Å, and lies 0.3 Å off the site. At a charge of +1, with one unpaired electron and 47% of the atoms' spin on one Rh, it has 4 As at 2.40 Å, where Ga had 4 As at 2.45 Å. At a charge of −1, with three unpaired electrons and 51% of the atoms' spin on one Rh, it has 4 As at 2.42 Å, where Ga had 4 As at 2.45 Å.", "The defect's own relaxation in HSE06 gained 0.01 eV at +2, 0.01 eV at +1, 0.01 eV at 0, 0.02 eV at −1, 0.01 eV at −2, 0.01 eV at −3 and 0.01 eV at −4.", "At a charge of +1 the defect can capture an electron from the conduction-band bottom, which frees 0.99 eV. The atoms then move, by 4.6 amu^½ Å in mass-weighted distance, and give 0.31 eV to phonons. Of that relaxation, 0.02 eV is the correction for the cell's size, mostly for the ions' polarisation beyond it. The motion and its forces are only those within the cell. By the forces that set off that motion, the phonons' mean energy is 18 meV. Any error in HSE06's gap passes into these energies. This isn't the light of a transition within Rh's own d or f shells, which wasn't calculated. This hybrid's light, as it's calculated here, wasn't checked against measurement. In r²SCAN a larger supercell with four k-points makes the relaxation energy 78% lower. If the defect's level is nearly degenerate, those four can hide a real Jahn–Teller distortion, and that cell's value may itself be too low. Neither cell's value is known to be right. This capture's own is the first cell's, so it and the distance, Huang–Rhys factor, barrier and emission that go with it can't be trusted. The zero-phonon line doesn't depend on it.", "Where Rh has a partly filled d or f shell, its levels are less sure, since its starting structures and spins come mostly from semilocal functionals, and a hybrid too can misplace such a shell."], "on DD-RSH-CAM": ["Our DFT code then relaxed the perfect cell and twelve of the defect's structures in DD-RSH-CAM, on the same lattice. The perfect cell's atoms hardly moved. The valence-band top is the perfect cell's highest level, moved by DD-RSH-CAM's step from its k-point to the true top, and the gap of 1.6 eV is DD-RSH-CAM's by our DFT code. DD-RSH-CAM's share of exact exchange falls from 100% at short range to 9% at long range, which is the inverse of the crystal's electronic permittivity, and is half way between at 0.4 Å.", "At each structure's end our DFT code searched for a lower electronic state, with the net spin free. The atoms were held in that search, so it can miss a state that is lower only once they have moved. For the states that count it found none more than 0.03 eV lower.", "Last, this hybrid relaxed the defect straight from each supplied structure. At −1 that gave no clearly lower state that is counted.", "With r²SCAN, VASP also relaxed the states that are stable or nearly so in a larger supercell, of 128 atoms whose images lie 16.0 Å apart, and corrected them likewise. That changed their energies by −0.03 eV at +2, +0.17 eV at +1, +0.40 eV at 0, 0.00 eV at −1 and +0.20 eV at −2. In that cell they and the perfect crystal were last relaxed with four k-points in place of one, which by itself changed their energies by up to 0.21 eV, except that a state with a trapped or a widely spread carrier kept one, and takes that change from a state without it. DD-RSH-CAM wasn't run in that cell, and its energies at those charges are given the same changes. A still larger cell might move a level by up to as much again, either way. Any other charge takes the change of the nearest one that was repeated without a trapped carrier. Where its own hole is spread and not trapped, that state takes the change of the one without it.", "As the Fermi level rises through the gap, the defect's charge goes from +1 to 0, then −1. (+1/0) lies 0.40 eV above the valence-band top and 1.18 eV below the conduction-band bottom. (0/−1) lies 0.52 eV above the valence-band top and 1.05 eV below the conduction-band bottom.", "Counting from the valence-band top, the study from r²SCAN's energies, in HSE06's gap of 1.4 eV, has (+1/0) at 0.46 eV; (0/−1) at 0.73 eV. That puts (+1/0) 0.89 eV and (0/−1) 0.62 eV below HSE06's conduction-band bottom.", "At a charge of 0, it has 4 As at 2.35 to 2.39 Å, where Ga had 4 As at 2.45 Å, and lies 0.3 Å off the site. At a charge of +1, with one unpaired electron and 57% of the atoms' spin on one Rh, it has 4 As at 2.39 Å, where Ga had 4 As at 2.45 Å. At a charge of −1, with three unpaired electrons and 56% of the atoms' spin on one Rh, it has 4 As at 2.42 Å, where Ga had 4 As at 2.45 Å.", "The defect's own relaxation in DD-RSH-CAM gained 0.02 eV at +2, 0.01 eV at +1, 0.02 eV at 0, 0.01 eV at −1, 0.01 eV at −2, 0.01 eV at −3 and 0.02 eV at −4.", "At a charge of +1 the defect can capture an electron from the conduction-band bottom, which frees 1.18 eV. The atoms then move, by 4.9 amu^½ Å in mass-weighted distance, and give 0.34 eV to phonons. Of that relaxation, 0.02 eV is the correction for the cell's size, mostly for the ions' polarisation beyond it. The motion and its forces are only those within the cell. By the forces that set off that motion, the phonons' mean energy is 17 meV. Any error in DD-RSH-CAM's gap passes into these energies. This isn't the light of a transition within Rh's own d or f shells, which wasn't calculated. This hybrid's light, as it's calculated here, wasn't checked against measurement. In r²SCAN a larger supercell with four k-points makes the relaxation energy 78% lower. If the defect's level is nearly degenerate, those four can hide a real Jahn–Teller distortion, and that cell's value may itself be too low. Neither cell's value is known to be right. This capture's own is the first cell's, so it and the distance, Huang–Rhys factor, barrier and emission that go with it can't be trusted. The zero-phonon line doesn't depend on it.", "Where Rh has a partly filled d or f shell, its levels are less sure, since its starting structures and spins come mostly from semilocal functionals, and a hybrid too can misplace such a shell.", "The charge 0 is stable by only 0.06 eV, which is within this method's error, so it may not be stable at all."]}, "run_times": ["HSE06 single point, with a search for lower states, in our DFT code (54 atoms): 16 s on one H200.", "HSE06 relaxation, with a search for lower states, in our DFT code (54 atoms): 11 s on one H100.", "HSE06 band edges of the host in our DFT code (2 atoms): 6 s on 16 vCPUs (AMD EPYC).", "HSE06 relaxation, with a search for lower states, in our DFT code, 12 runs (54 atoms): 13 to 44 s each on one H200.", "DD-RSH-CAM single point, with a search for lower states, in our DFT code (54 atoms): 31 s on one H100.", "DD-RSH-CAM relaxation, with a search for lower states, in our DFT code, 12 runs (54 atoms): 18 to 44 s each on one H200.", "DD-RSH-CAM band edges of the host in our DFT code (2 atoms): 7 s on 16 vCPUs (AMD EPYC).", "HSE06 relaxation, with a search for lower states, in our DFT code (54 atoms): 1,339 s on 8 vCPUs (Intel Xeon).", "HSE06 single point, with a search for lower states, in our DFT code (54 atoms): 324 s on 8 vCPUs (Intel Xeon).", "DD-RSH-CAM relaxation, with a search for lower states, in our DFT code (54 atoms): 1,211 s on 8 vCPUs (AMD EPYC).", "DD-RSH-CAM single point, with a search for lower states, in our DFT code (54 atoms): 23 s on one H200.", "HSE06 single point of a reference in our DFT code, 2 runs (1 to 4 atoms): 16 to 24 s each on 8 vCPUs (AMD EPYC).", "r²SCAN single point, with a search for lower states, in our DFT code, 4 runs (54 atoms): 35 to 261 s each on 8 vCPUs (AMD EPYC, Intel Xeon).", "r²SCAN single point of a reference in our DFT code, 2 runs (1 to 4 atoms): 4 to 5 s each on 8 vCPUs (AMD EPYC).", "G₀W₀ of the host in our DFT code (2 atoms): 6 s on 16 vCPUs (AMD EPYC).", "G₀W₀ of a doped supercell in our DFT code (54 atoms): 156 s on 16 vCPUs (Intel Xeon)."]}